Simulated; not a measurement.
{"formula": "Li4Ca2MgSi2N6", "space_group": "C2/m", "property": "point defect", "of": {"defect": "P on Si's site"}, "method": {"name": "HSE06 supercell at one k-point, with the atoms held where r²SCAN left them after a search in PBEsol, and corrected for its size", "program": "VASP 6.6.1, with our DFT code for the band gap and the permittivities, and pydefect 0.10.1 for the correction"}, "notes": ["Charges from +1 to −1 were calculated, in a supercell of 90 atoms whose images lie 9.8 Å apart. There, at one mean-value k-point, away from Γ, VASP relaxed eleven defect structures with PBEsol, and then, with r²SCAN, the best at each charge that the defect held. A relaxation stops, often at its first step in the second functional, once it is predicted to gain under 4 meV more in the first or 8 meV in the second, and that gain is counted. One that runs out of steps may have up to 50 meV left. The size correction (after Kumagai and Oba) uses a static permittivity of 10 to 31 by axis.", "Only the nearest neighbours are listed, so longer bonds may be left out.", "The remaining notes are on the crystal's structure and ground state.", "The gap in r²SCAN is typically 20 to 30% too narrow, by our tests."], "caution": "Some of these results are doubtful; see the notes after them.", "structure": {"cell": {"a": 5.876, "b": 9.774, "c": 5.597, "beta": 94.88}, "sites": [["Li", "8j", 0.1611, 0.1711, 0.6244], ["Ca", "4g", 0, 0.3221, 0], ["Mg", "2a", 0, 0, 0], ["Si", "4i", 0.3213, 0, 0.3674], ["N", "4i", 0.378, 0, 0.6873], ["N", "8j", 0.1776, 0.1442, 0.2521]], "relaxed_in": "r²SCAN", "starting_structure": "a calculated one from the Materials Project"}, "values": {"host_band_gap_eV": 4.59, "stable_charges": null, "transition_levels": [{"charges": "+1/-1", "above_valence_band_eV": null, "below_conduction_band_eV": null}]}, "ground_state": {"method": "r²SCAN", "program": "our DFT code", "energy_above_hull_meV_per_atom": 0, "magnetic_order": "none"}, "notes_on_the_results": {"notes": ["VASP then ran HSE06 on four of the defect's structures and on the perfect cell, with the atoms held. Those are the states that were stable in r²SCAN or might become so, and the hybrid hasn't tested any other charge. The valence-band top is the perfect cell's highest level, moved by r²SCAN's step from its k-point to the true top, and the gap of 4.6 eV is HSE06's by our DFT code.", "As the Fermi level rises through the gap, the defect's charge seems to go from +1 to −1. (+1/−1) isn't settled: at a charge of 0, the study in r²SCAN, with self-interaction taken out, traps its electron, and the hybrid binds it less than that study does, and by under 0.6 eV if at all, on a structure from that study. Whatever that state's energy, the charges +1 and −1 cross 3.59 eV above the valence-band top and 0.99 eV below the conduction-band bottom, so the donor level is at least that deep. The charge of −1 may not be stable at all, since the state at a charge of 0 may lie lower.", "Counting from the valence-band top, the study from r²SCAN's energies, in the same gap, has (+1/−1) at 3.55 eV.", "At a charge of +1, it has 4 N at 1.65 to 1.72 Å, where Si had 4 N at 1.74 to 1.82 Å. At a charge of −1, it has 3 N at 1.69 to 1.74 Å, where Si had 4 N at 1.74 to 1.82 Å (of which 1 N is now 3.24 Å away), and lies 0.9 Å off the site.", "These further numbers aren't settled. A state at a charge of 0 isn't counted, since a carrier is bound less than in r²SCAN with its self-interaction taken out. If it is counted, then by HSE06's own states, at +1, 0 and −1, the metastable (+1/0) lies 0.36 eV below the conduction-band bottom.", "HSE06 often makes so wide a gap too narrow, by a few tenths of an eV or, in the widest, by over 2 eV, so levels may lie further from one edge or both than is given, and one just inside the true gap may be missed."], "on_the_method": {"known_error": "Twenty donors' levels were 0.13 eV from measured ones on average, but the eight deeper than 0.1 eV were 0.3 off and the worst 1.2."}}, "run_times": {"this_property": ["Our DFT code, r²SCAN single point (15 atoms, 60 k-points): 8 s on 4 vCPUs (AMD EPYC).", "Our DFT code, HSE06 single point with band energies (15 atoms, 36 k-points, bands at 5 k-points): 34 s on 16 vCPUs (AMD EPYC).", "Our DFT code, r²SCAN single point with band energies (15 atoms, 126 k-points, bands at 4 k-points): 12 s on 4 vCPUs (AMD EPYC).", "Our DFT code, r²SCAN DFPT Γ-point phonons, permittivity and Born charges with their ground state (15 atoms, 60 k-points, further k-points of its own for the field's response): 26 s on 16 vCPUs (AMD EPYC).", "Our DFT code, r²SCAN DFPT Γ-point phonons with their ground state (15 atoms, 240 k-points): 39 s on 16 vCPUs (AMD EPYC).", "pydefect, finite-size charge corrections, 16 runs: 2 to 3 s each on 4 vCPUs, summing to 34 s.", "Its runs, timed or not, include those on the perfect crystal, and the semilocal search for the defect's structures."]}}